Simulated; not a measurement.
{"formula": "Sc6Cu2Au", "space_group": "Immm", "property": "Mössbauer parameters", "of": {"nucleus": "197Au"}, "method": {"name": "r²SCAN", "program": "dft", "known_error": "Those of linear gold(I) were 11 to 38% too small, and those of square-planar gold(III) up to 1.9 mm/s off, most of all where the measured one is near zero. These runs use the DFT code's usual PAW data, as the ground state did."}, "notes": ["The hyperfine field rests on the calculated magnetic order, leaves out its orbital and dipolar parts, which can be as large, and isn't given as a value. It has hardly been tested at this nucleus, and may be several times off.", "Spin–orbit coupling is left out, which can move the gradients at and beside Au. In our tests it moved some heavy elements' by next to nothing, and Bi's in Bi₂Se₃ by over half.", "The gradients are those of the magnetic state, whose order, uneven filling of the orbitals or slight distortion can give a site a gradient or an asymmetry that the structure's symmetry forbids.", "Where the asymmetry is near 1, the signs and Vzz's axis say little.", "The line was fitted to shifts from −1.47 to +2.45 mm/s, so one outside that range may be further off."], "caution": "The crystal's structure or ground state is in some doubt; see the notes after the results.", "values": {"sites": {"Au1": {"isomer_shift_mm_per_s": null, "quadrupole_splitting_mm_per_s": 1.28, "Vzz_1e21_V_per_m2": 10.7, "asymmetry": 0.92, "Vzz_axis": "along a", "contact_hyperfine_field_T": null}, "Au2": {"isomer_shift_mm_per_s": null, "quadrupole_splitting_mm_per_s": 0.78, "Vzz_1e21_V_per_m2": 6.91, "asymmetry": 0.65, "Vzz_axis": "along a", "contact_hyperfine_field_T": null}}}, "structure": {"cell": {"a": 8.867, "b": 8.983, "c": 9.107}, "sites": [["Sc", "8l", 0, 0.2158, 0.1747], ["Sc", "8m", 0.299, 0, 0.2427], ["Sc", "8n", 0.3164, 0.2764, 0], ["Cu", "4e", 0.1386, 0, 0], ["Cu", "4i", 0, 0, 0.3714], ["Au", "2b", 0, 0.5, 0.5], ["Au", "2d", 0.5, 0, 0.5]], "relaxed_in": "r²SCAN", "starting_structure": "a calculated one from the Alexandria database"}, "ground_state": {"method": "r²SCAN", "program": "dft", "energy_above_hull_meV_per_atom": 51, "magnetic_order": "ferromagnetic", "kind_of_order_is_decided_in_this_method": false}, "notes_on_the_results": {"notes": ["The parameters are for atoms at rest. Velocities are for the γ ray of 77.3 keV. The splitting has the sign of eQVzz, for the ground level's tabulated quadrupole moment Q of +547 mb (Stone, IAEA, INDC(NDS)-0833, 2021). A site's number counts its element's sites in the structure's order.", "At Au1 the isomer shift comes out as +6.25 mm/s.", "At Au1 the calculation gives a contact hyperfine field of −2.2 T, counted as positive along the crystal's net spin moment.", "At Au2 the isomer shift comes out as +5.01 mm/s.", "At Au2 the calculation gives a contact hyperfine field of −5.0 T, counted as positive along the crystal's net spin moment.", "By Löwdin's projections in the DFT code, Au1's d orbitals hold 9.55 electrons, and dxy + dx²−y² − (dxz + dyz)/2 − dz² is −0.02, with z along the axis of Vzz; Au2's d orbitals hold 9.52 electrons, and dxy + dx²−y² − (dxz + dyz)/2 − dz² is −0.02, with z along the axis of Vzz. These counts move charge from anions to cations, so they compare only between sites with like neighbours, and to about 0.03 electron. A positive imbalance makes Vzz more positive, but uneven p orbitals, which aren't counted, often outweigh it.", "The isomer shift is against a source in Pt, from the density at the nucleus by a straight line that is fitted to the measured shifts of 12 sites. It misses those by nearly a fifth of their range, so the shift isn't given as a value.", "The remaining notes are on the crystal's structure and ground state.", "The magnetic order is undecided, since the lowest states are too close to rank with confidence. DFT often gives a metal weak moments that the real one lacks, so this one's may not be real."]}, "run_times": {"this_property": ["r²SCAN single point with electric field gradients (18 atoms, 500 k-points, spin-polarised): 5.2 min on 16 vCPUs (Intel Xeon).", "r²SCAN single point with electric field gradients on a coarser k-mesh as a check (18 atoms, 256 k-points, spin-polarised): 2.8 min on 16 vCPUs (Intel Xeon).", "r²SCAN single point (18 atoms, 256 k-points, spin-polarised): 2.6 min on 16 vCPUs (Intel Xeon).", "Together these used 2.8 vCPU-hours."]}}